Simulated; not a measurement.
{"formula": "Zn5Te4S", "space_group": "Imm2", "property": "point defect", "of": {"defect": "Al on Zn's site", "site": ["Zn", "4d", 0, 0.4113, 0.0535]}, "method": {"name": "HSE06 supercell at one k-point, with the atoms held where r²SCAN+rVV10 left them after a search in PBEsol, and corrected for its size", "program": "VASP 6.6.1, with our DFT code for the band gap and the permittivities, and pydefect 0.10.1 for the correction"}, "notes": ["Charges from +1 to −1 were calculated, in a supercell of 50 atoms whose images lie 10.3 Å apart. There, at one mean-value k-point, away from Γ, VASP relaxed 14 defect structures with PBEsol, and then, with r²SCAN+rVV10, the best at each charge that the defect held. A relaxation stops, often at its first step in the second functional, once it is predicted to gain under 4 meV more in the first or 8 meV in the second, and that gain is counted. One that runs out of steps may have up to 50 meV left. The size correction (after Kumagai and Oba) uses a static permittivity of 10.1 to 10.5 by axis. Of three sites it is on the one that is lowest at a charge of +1, by 0.02 and 0.08 eV in PBEsol. Its other charges were started only there, and on another site its levels may differ.", "Only the nearest neighbours are listed, so longer bonds may be left out.", "The remaining notes are on the crystal's structure and ground state.", "The gap in r²SCAN+rVV10 is typically 20 to 30% too narrow, by our tests.", "With spin–orbit coupling a gap in r²SCAN+rVV10 is usually too narrow, so it needn't be nearer the real one than the gap without."], "values": {"host_band_gap_eV": 1.97, "stable_charges": [1, -1], "transition_levels": [{"charges": "+1/-1", "above_valence_band_eV": 1.8, "below_conduction_band_eV": 0.16}]}, "structure": {"cell": {"a": 4.204, "b": 21.059, "c": 5.909}, "sites": [["Zn", "2a", 0, 0, 0], ["Zn", "4d", 0, 0.2007, 0.0522], ["Zn", "4d", 0, 0.4113, 0.0535], ["Te", "4d", 0, 0.0953, 0.2894], ["Te", "4d", 0, 0.3048, 0.2916], ["S", "2b", 0, 0.5, 0.2928]], "relaxed_in": "r²SCAN+rVV10", "starting_structure": "a calculated one, made by putting other elements into a structure from the Materials Project or the Crystallography Open Database and relaxing it with the learned potential PET-OMat"}, "ground_state": {"method": "r²SCAN+rVV10", "program": "our DFT code", "energy_above_hull_meV_per_atom": 30, "magnetic_order": "none"}, "notes_on_the_results": {"notes": ["VASP then ran HSE06 on three of the defect's structures and on the perfect cell, with the atoms held. Those are the states that were stable in r²SCAN or might become so, and the hybrid hasn't tested any other charge. The valence-band top is the perfect cell's highest level, moved by r²SCAN's step from its k-point to the true top, and the gap of 2.0 eV is HSE06's by our DFT code. These values leave out spin–orbit coupling, which narrows the ground state's gap by 0.16 eV.", "As the Fermi level rises through the gap, the defect's charge goes from +1 to −1. (+1/−1) lies 1.80 eV above the valence-band top and 0.16 eV below the conduction-band bottom. It takes more than one electron at once (negative U), and there the charge 0 lies 0.14 eV higher by a hydrogen-like estimate.", "Counting from the valence-band top, the study from r²SCAN+rVV10's energies, in the same gap, has (+1/−1) at 1.65 eV.", "At a charge of +1, it has 1 S at 2.28 Å and 3 Te at 2.62 Å, where Zn had 1 S at 2.34 Å and 3 Te at 2.62 to 2.65 Å. At a charge of −1, it has 1 S at 2.26 Å, 1 Zn at 2.44 Å and 2 Te at 2.74 Å, where Zn had 1 S at 2.34 Å and 3 Te at 2.62 to 2.65 Å (of which 1 Te is now 3.42 Å away), and lies 1.1 Å off the site, and one Zn atom has moved 0.8 Å off its site."], "on_the_method": {"known_error": "Twenty donors' levels were 0.13 eV from measured ones on average, but the eight deeper than 0.1 eV were 0.3 off and the worst 1.2."}}, "run_times": {"this_property": ["Our DFT code, r²SCAN single point, 2 runs (10 atoms): 11 s (40 k-points) and 23 s (200 k-points) on 4 vCPUs (AMD EPYC).", "Our DFT code, r²SCAN single point with band energies, 3 runs (10 atoms): from 10 s (40 k-points, bands at 8 k-points) to 23 s (40 k-points, bands at 60 k-points) on 4 vCPUs, summing to 46 s.", "Our DFT code, HSE06 single point with band energies (10 atoms, 48 k-points, bands at 1 k-point): 91 s on 16 vCPUs (AMD EPYC).", "Our DFT code, r²SCAN DFPT Γ-point phonons, permittivity and Born charges with their ground state (10 atoms, 64 k-points, 432-point k-mesh for the density and further k-points of its own for the field's response): 7.2 min on 4 vCPUs (Intel Xeon Platinum 8488C).", "pydefect, finite-size charge corrections, 16 runs: 1 to 3 s each on 4 vCPUs, summing to 37 s.", "Its runs, timed or not, include those on the perfect crystal, and the semilocal search for the defect's structures."]}}